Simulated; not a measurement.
{"formula": "InAs3O9", "space_group": "Cc", "property": "infrared spectrum", "method": {"name": "r²SCAN, from the harmonic vibrations at Γ and the Born charges", "program": "dft", "known_error": "In our tests of r²SCAN on 200 measured infrared and Raman lines of 41 crystals, half of the frequencies were within 1.6% and nine in ten within 7%, soft ones worst, but no intensity was compared with a measurement."}, "notes": ["By symmetry, the optical modes are 37A′ + 38A″, seen in both Raman and infrared spectra.", "Only a few kinds of bond are examined in naming a mode's motion, so it may also stretch others.", "The lines are at their harmonic, transverse frequencies. Stability away from Γ wasn't calculated. Intensities are areas, averaged over directions and for a mole of the formula as it's written. A relative one has the largest as 100. Brackets give the direction of the field that is absorbed. Only the main shares of the kinetic energy are given.", "The remaining notes are on the crystal's structure and ground state.", "The gap in r²SCAN is typically 20 to 30% too narrow, by our tests."], "caution": "Some of these results are doubtful; see the notes after them.", "structure": {"cell": {"a": 14.085, "b": 6.863, "c": 10.037, "beta": 128.02}, "sites": [["In", "4a", 0, 0.2338, 0], ["As", "4a", 0.1374, 0.4209, 0.8239], ["As", "4a", 0.2591, 0.0596, 0.7786], ["As", "4a", 0.3616, 0.393, 0.6772], ["O", "4a", 0.0302, 0.3335, 0.8267], ["O", "4a", 0.0985, 0.4853, 0.1458], ["O", "4a", 0.1301, -0.0002, 0.0969], ["O", "4a", 0.2202, 0.4024, 0.4793], ["O", "4a", 0.2457, 0.2408, 0.8896], ["O", "4a", 0.3417, 0.1062, 0.423], ["O", "4a", 0.3522, 0.161, 0.7378], ["O", "4a", 0.3628, 0.4449, 0.2987], ["O", "4a", 0.4773, 0.3903, 0.6751]], "relaxed_in": "r²SCAN", "starting_structure": "a calculated one from the Alexandria database"}, "values": {"infrared_active_lines": 75, "strongest_line_cm-1": 855, "its_intensity_km_per_mol": 1144, "total_intensity_km_per_mol": 7753, "highest_polar_longitudinal_frequency_cm-1": 1008, "lines": [{"frequency_cm-1": 64, "symmetry": "A″ (∥ b)", "relative_intensity": 0, "raman_active": true, "kinetic_energy": "O 55%, As 28%, In 17%"}, {"frequency_cm-1": 77, "symmetry": "A″ (∥ b)", "relative_intensity": 0, "raman_active": true, "kinetic_energy": "As 47%, O 38%"}, {"frequency_cm-1": 83, "symmetry": "A′ (⊥ b)", "relative_intensity": 0, "raman_active": true, "kinetic_energy": "O 48%, As 41%"}, {"frequency_cm-1": 84, "symmetry": "A″ (∥ b)", "relative_intensity": 0, "raman_active": true, "kinetic_energy": "As 49%, O 35%, In 15%"}, {"frequency_cm-1": 90, "symmetry": "A′ (⊥ b)", "relative_intensity": 0, "raman_active": true, "kinetic_energy": "As 51%, O 34%, In 16%"}, {"frequency_cm-1": 93, "symmetry": "A′ (⊥ b)", "relative_intensity": 0, "raman_active": true, "kinetic_energy": "O 66%, In 25%"}, {"frequency_cm-1": 98, "symmetry": "A″ (∥ b)", "relative_intensity": 0, "raman_active": true, "kinetic_energy": "O 54%, As 32%"}, {"frequency_cm-1": 117, "symmetry": "A″ (∥ b)", "relative_intensity": 0, "raman_active": true, "kinetic_energy": "O 47%, As 27%, In 26%"}, {"frequency_cm-1": 122, "symmetry": "A′ (⊥ b)", "relative_intensity": 1, "raman_active": true, "kinetic_energy": "O 49%, As 38%"}, {"frequency_cm-1": 124, "symmetry": "A′ (⊥ b)", "relative_intensity": 0, "raman_active": true, "kinetic_energy": "O 60%, As 24%, In 16%"}, {"frequency_cm-1": 126, "symmetry": "A″ (∥ b)", "relative_intensity": 0, "raman_active": true, "kinetic_energy": "O 63%, As 19%, In 18%"}, {"frequency_cm-1": 137, "symmetry": "A′ (⊥ b)", "relative_intensity": 0, "raman_active": true, "kinetic_energy": "O 66%, In 24%"}, {"frequency_cm-1": 150, "symmetry": "A′ (⊥ b)", "relative_intensity": 6, "raman_active": true, "kinetic_energy": "O 54%, In 35%"}, {"frequency_cm-1": 152, "symmetry": "A″ (∥ b)", "relative_intensity": 1, "raman_active": true, "kinetic_energy": "O 52%, In 33%, As 16%"}, {"frequency_cm-1": 163, "symmetry": "A″ (∥ b)", "relative_intensity": 0, "raman_active": true, "kinetic_energy": "O 52%, As 26%, In 22%"}, {"frequency_cm-1": 172, "symmetry": "A″ (∥ b)", "relative_intensity": 0, "raman_active": true, "kinetic_energy": "O 54%, As 32%"}, {"frequency_cm-1": 173, "symmetry": "A′ (⊥ b)", "relative_intensity": 1, "raman_active": true, "kinetic_energy": "O 66%, As 28%"}, {"frequency_cm-1": 179, "symmetry": "A″ (∥ b)", "relative_intensity": 5, "raman_active": true, "kinetic_energy": "O 57%, In 22%, As 21%"}, {"frequency_cm-1": 190, "symmetry": "A′ (⊥ b)", "relative_intensity": 0, "raman_active": true, "kinetic_energy": "O 51%, As 43%"}, {"frequency_cm-1": 195, "symmetry": "A″ (∥ b)", "relative_intensity": 1, "raman_active": true, "kinetic_energy": "O 79%, As 17%"}, {"frequency_cm-1": 196, "symmetry": "A′ (⊥ b)", "relative_intensity": 8, "raman_active": true, "kinetic_energy": "As 37%, O 37%, In 26%"}, {"frequency_cm-1": 202, "symmetry": "A′ (⊥ b)", "relative_intensity": 3, "raman_active": true, "kinetic_energy": "O 78%, As 17%"}, {"frequency_cm-1": 209, "symmetry": "A″ (∥ b)", "relative_intensity": 2, "raman_active": true, "kinetic_energy": "O 61%, As 35%"}, {"frequency_cm-1": 219, "symmetry": "A′ (⊥ b)", "relative_intensity": 10, "raman_active": true, "kinetic_energy": "O 57%, As 26%, In 17%"}, {"frequency_cm-1": 225, "symmetry": "A″ (∥ b)", "relative_intensity": 7, "raman_active": true, "kinetic_energy": "O 56%, As 23%, In 20%"}, {"frequency_cm-1": 234, "symmetry": "A′ (⊥ b)", "relative_intensity": 1, "raman_active": true, "kinetic_energy": "O 69%, As 21%"}, {"frequency_cm-1": 238, "symmetry": "A″ (∥ b)", "relative_intensity": 0, "raman_active": true, "kinetic_energy": "O 64%, As 24%"}, {"frequency_cm-1": 255, "symmetry": "A″ (∥ b)", "relative_intensity": 1, "raman_active": true, "kinetic_energy": "O 68%, As 31%"}, {"frequency_cm-1": 258, "symmetry": "A′ (⊥ b)", "relative_intensity": 3, "raman_active": true, "kinetic_energy": "O 75%, As 25%"}, {"frequency_cm-1": 261, "symmetry": "A′ (⊥ b)", "relative_intensity": 10, "raman_active": true, "kinetic_energy": "O 62%, As 35%"}, {"frequency_cm-1": 266, "symmetry": "A″ (∥ b)", "relative_intensity": 3, "raman_active": true, "kinetic_energy": "O 72%, As 25%"}, {"frequency_cm-1": 280, "symmetry": "A″ (∥ b)", "relative_intensity": 25, "raman_active": true, "kinetic_energy": "O 75%, As 22%"}, {"frequency_cm-1": 288, "symmetry": "A′ (⊥ b)", "relative_intensity": 0, "raman_active": true, "kinetic_energy": "O 77%, As 19%"}, {"frequency_cm-1": 294, "symmetry": "A″ (∥ b)", "relative_intensity": 5, "raman_active": true, "kinetic_energy": "O 68%, As 28%"}, {"frequency_cm-1": 297, "symmetry": "A′ (⊥ b)", "relative_intensity": 4, "raman_active": true, "kinetic_energy": "O 79%, As 18%"}, {"frequency_cm-1": 316, "symmetry": "A′ (⊥ b)", "relative_intensity": 20, "raman_active": true, "kinetic_energy": "O 73%, As 27%"}, {"frequency_cm-1": 321, "symmetry": "A′ (⊥ b)", "relative_intensity": 0, "raman_active": true, "kinetic_energy": "O 80%, As 17%"}, {"frequency_cm-1": 322, "symmetry": "A″ (∥ b)", "relative_intensity": 0, "raman_active": true, "kinetic_energy": "O 83%, As 17%"}, {"frequency_cm-1": 332, "symmetry": "A″ (∥ b)", "relative_intensity": 0, "raman_active": true, "kinetic_energy": "O 76%, As 24%"}, {"frequency_cm-1": 351, "symmetry": "A′ (⊥ b)", "relative_intensity": 13, "raman_active": true, "kinetic_energy": "O 89%"}, {"frequency_cm-1": 355, "symmetry": "A″ (∥ b)", "relative_intensity": 0, "raman_active": true, "kinetic_energy": "O 85%"}, {"frequency_cm-1": 359, "symmetry": "A″ (∥ b)", "relative_intensity": 0, "raman_active": true, "kinetic_energy": "O 74%, As 19%"}, {"frequency_cm-1": 366, "symmetry": "A′ (⊥ b)", "relative_intensity": 2, "raman_active": true, "kinetic_energy": "O 81%, As 18%"}, {"frequency_cm-1": 381, "symmetry": "A″ (∥ b)", "relative_intensity": 3, "raman_active": true, "kinetic_energy": "O 80%"}, {"frequency_cm-1": 385, "symmetry": "A′ (⊥ b)", "relative_intensity": 10, "raman_active": true, "kinetic_energy": "O 76%, As 18%"}, {"frequency_cm-1": 399, "symmetry": "A′ (⊥ b)", "relative_intensity": 1, "raman_active": true, "kinetic_energy": "O 73%, As 20%"}, {"frequency_cm-1": 400, "symmetry": "A″ (∥ b)", "relative_intensity": 6, "raman_active": true, "kinetic_energy": "O 78%, As 19%"}, {"frequency_cm-1": 406, "symmetry": "A′ (⊥ b)", "relative_intensity": 15, "raman_active": true, "kinetic_energy": "O 70%, As 24%"}, {"frequency_cm-1": 414, "symmetry": "A″ (∥ b)", "relative_intensity": 0, "raman_active": true, "kinetic_energy": "O 77%, As 19%"}, {"frequency_cm-1": 438, "symmetry": "A′ (⊥ b)", "relative_intensity": 8, "raman_active": true, "kinetic_energy": "O 81%, As 16%"}, {"frequency_cm-1": 446, "symmetry": "A″ (∥ b)", "relative_intensity": 0, "raman_active": true, "kinetic_energy": "O 77%, As 16%"}, {"frequency_cm-1": 493, "symmetry": "A′ (⊥ b)", "relative_intensity": 2, "raman_active": true, "kinetic_energy": "O 69%, As 31%"}, {"frequency_cm-1": 509, "symmetry": "A″ (∥ b)", "relative_intensity": 14, "raman_active": true, "kinetic_energy": "O 64%, As 35%"}, {"frequency_cm-1": 520, "symmetry": "A′ (⊥ b)", "relative_intensity": 13, "raman_active": true, "kinetic_energy": "O 70%, As 30%"}, {"frequency_cm-1": 522, "symmetry": "A″ (∥ b)", "relative_intensity": 0, "raman_active": true, "kinetic_energy": "O 74%, As 25%"}, {"frequency_cm-1": 543, "symmetry": "A′ (⊥ b)", "relative_intensity": 7, "raman_active": true, "kinetic_energy": "O 64%, As 36%"}, {"frequency_cm-1": 547, "symmetry": "A″ (∥ b)", "relative_intensity": 0, "raman_active": true, "kinetic_energy": "O 63%, As 36%"}, {"frequency_cm-1": 778, "symmetry": "A′ (⊥ b)", "relative_intensity": 62, "raman_active": true, "kinetic_energy": "O 93%", "motion": "stretches As–O"}, {"frequency_cm-1": 801, "symmetry": "A″ (∥ b)", "relative_intensity": 3, "raman_active": true, "kinetic_energy": "O 90%", "motion": "stretches As–O"}, {"frequency_cm-1": 812, "symmetry": "A″ (∥ b)", "relative_intensity": 92, "raman_active": true, "kinetic_energy": "O 90%", "motion": "stretches As–O"}, {"frequency_cm-1": 823, "symmetry": "A′ (⊥ b)", "relative_intensity": 3, "raman_active": true, "kinetic_energy": "O 87%", "motion": "stretches As–O"}, {"frequency_cm-1": 855, "symmetry": "A′ (⊥ b)", "relative_intensity": 100, "raman_active": true, "kinetic_energy": "O 88%", "motion": "stretches As–O"}, {"frequency_cm-1": 866, "symmetry": "A″ (∥ b)", "relative_intensity": 29, "raman_active": true, "kinetic_energy": "O 86%", "motion": "stretches As–O"}, {"frequency_cm-1": 905, "symmetry": "A″ (∥ b)", "relative_intensity": 2, "raman_active": true, "kinetic_energy": "O 85%", "motion": "stretches As–O"}, {"frequency_cm-1": 909, "symmetry": "A′ (⊥ b)", "relative_intensity": 12, "raman_active": true, "kinetic_energy": "O 82%, As 18%", "motion": "stretches As–O"}, {"frequency_cm-1": 911, "symmetry": "A′ (⊥ b)", "relative_intensity": 3, "raman_active": true, "kinetic_energy": "O 90%", "motion": "stretches As–O"}, {"frequency_cm-1": 925, "symmetry": "A″ (∥ b)", "relative_intensity": 0, "raman_active": true, "kinetic_energy": "O 93%", "motion": "stretches As–O"}, {"frequency_cm-1": 926, "symmetry": "A′ (⊥ b)", "relative_intensity": 18, "raman_active": true, "kinetic_energy": "O 94%", "motion": "stretches As–O"}, {"frequency_cm-1": 928, "symmetry": "A″ (∥ b)", "relative_intensity": 0, "raman_active": true, "kinetic_energy": "O 94%", "motion": "stretches As–O"}, {"frequency_cm-1": 935, "symmetry": "A′ (⊥ b)", "relative_intensity": 61, "raman_active": true, "kinetic_energy": "O 83%, As 17%", "motion": "stretches As–O"}, {"frequency_cm-1": 936, "symmetry": "A″ (∥ b)", "relative_intensity": 18, "raman_active": true, "kinetic_energy": "O 86%", "motion": "stretches As–O"}, {"frequency_cm-1": 947, "symmetry": "A″ (∥ b)", "relative_intensity": 15, "raman_active": true, "kinetic_energy": "O 83%, As 17%", "motion": "stretches As–O"}, {"frequency_cm-1": 947, "symmetry": "A′ (⊥ b)", "relative_intensity": 29, "raman_active": true, "kinetic_energy": "O 85%, As 15%", "motion": "stretches As–O"}, {"frequency_cm-1": 963, "symmetry": "A′ (⊥ b)", "relative_intensity": 11, "raman_active": true, "kinetic_energy": "O 88%", "motion": "stretches As–O"}, {"frequency_cm-1": 1007, "symmetry": "A″ (∥ b)", "relative_intensity": 0, "raman_active": true, "kinetic_energy": "O 81%, As 19%", "motion": "stretches As–O"}]}, "ground_state": {"method": "r²SCAN", "program": "dft", "energy_above_hull_meV_per_atom": 22, "magnetic_order": "none"}, "notes_on_the_results": {"notes": ["The second strongest line, at 812 cm⁻¹, is 92% as strong as the strongest, so a small error could make them change places.", "The Born charges, as means over directions and each element's atoms, are 3.75 for In, 3.68 for As and −1.64 for O. A line's dipole needn't follow from the mean Born charges, since their principal values run from −3.42 to −0.93 for O."]}, "run_times": {"this_property": ["r²SCAN DFPT Γ-point phonons, permittivity and Born charges with their ground state (26 atoms, 30 k-points, further k-points of its own for the field's response): 3.2 min on 16 vCPUs (Intel Xeon)."]}}